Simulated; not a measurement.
{"formula": "TlAsSe2", "space_group": "P2_1/c", "property": "relaxed structure and ground state", "method": {"name": "r²SCAN-L", "program": "VASP 6.6.1", "in_general": "The crystal is relaxed with density functional theory in VASP, a plane-wave PAW code, using r²SCAN-L, a meta-GGA functional that takes the density's Laplacian in place of the orbitals' kinetic energy, with spin. DFT starts from a learned potential's guess (PET-MAD or PET-OMat) where that lies near the starting structure, and from the starting structure too where the guess goes far. A few collinear magnetic orders are tried wherever a moment survives, and the relaxation keeps the starting symmetry unless such an order lowers it. All this is at 0 K, for perfectly ordered crystals, without zero-point energy, spin–orbit coupling, a Hubbard U or long-range dispersion forces. VASP gives the energies, forces and stresses, and our own optimiser moves the atoms and the cell, with the stress corrected for the finite cutoff. With moments it converges badly in VASP at these settings. In our tests on 16 small magnets a tenth of its runs failed, and only four crystals had a result after four or more hours on 16 CPUs. Four elements that it doesn't take here converged in it to energies that seem too low by over 0.1 eV per atom, and a compound could do the same.", "caveats": ["Spin–orbit coupling, which is left out, may narrow this gap. In our tests on 202 insulators with thallium, pooled over methods from PBE and r²SCAN to hybrids and G₀W₀, it took 0.15 eV off the gap in the median, and up to 1.0.", "In our tests this functional took one or more elements, which it isn't run on, to energies that seem too low by over 0.1 eV per atom. A compound could do the same."]}, "caution": "Some of these results are doubtful; see the notes after them.", "values": {"volume_Å3_per_atom": 29.38, "density_g_per_cm3": 6.18, "formation_energy_eV_per_atom": -0.299, "band_gap_eV": 1.23, "least_direct_gap_eV": 1.23, "magnetic_order": "none"}, "structure": {"cell": {"a": 6.405, "b": 24.266, "c": 12.725, "beta": 108.1}, "sites": [["Tl", "4e", 0.0602, 0.1786, 0.2729], ["Tl", "4e", 0.1319, 0.5649, 0.6056], ["Tl", "4e", 0.1565, 0.0798, 0.6205], ["Tl", "4e", 0.3242, 0.17, 0.9959], ["As", "4e", 0.2129, 0.7136, 0.011], ["As", "4e", 0.3491, 0.6868, 0.7533], ["As", "4e", 0.4062, 0.5509, 0.3515], ["As", "4e", 0.4299, 0.0549, 0.3988], ["Se", "4e", -0.0183, 0.6897, 0.7584], ["Se", "4e", 0.1544, 0.691, 0.4808], ["Se", "4e", 0.2246, 0.0608, 0.1632], ["Se", "4e", 0.2283, 0.5611, 0.1471], ["Se", "4e", 0.3499, 0.0452, 0.8676], ["Se", "4e", 0.3477, 0.5424, 0.8909], ["Se", "4e", 0.4551, 0.1949, 0.5447], ["Se", "4e", 0.4276, 0.7173, 0.2156]], "relaxed_in": "r²SCAN-L", "starting_structure": "a measured one from the Crystallography Open Database", "before_relaxation": {"space_group": "P2_1/c", "cell": {"a": 6.243, "b": 23.633, "c": 12.356, "beta": 106.66}, "sites": [["Tl", "4e", 0.0498, 0.1782, 0.2779], ["Tl", "4e", 0.1452, 0.5642, 0.6038], ["Tl", "4e", 0.152, 0.0743, 0.6166], ["Tl", "4e", 0.3366, 0.1716, 0.9951], ["As", "4e", 0.2152, 0.7027, 0.0051], ["As", "4e", 0.3765, 0.6894, 0.7474], ["As", "4e", 0.4101, 0.554, 0.3598], ["As", "4e", 0.4202, 0.0562, 0.3914], ["Se", "4e", 0.0105, 0.6903, 0.7627], ["Se", "4e", 0.1473, 0.6957, 0.4812], ["Se", "4e", 0.2256, 0.065, 0.1639], ["Se", "4e", 0.2292, 0.5674, 0.1479], ["Se", "4e", 0.3398, 0.0442, 0.8714], ["Se", "4e", 0.345, 0.5416, 0.885], ["Se", "4e", 0.4364, 0.1938, 0.5487], ["Se", "4e", 0.4432, 0.7148, 0.2196]]}}, "measured": ["Measured at an unlisted temperature: a = 6.243 Å, b = 23.633 Å, c = 12.356 Å and β = 106.66° (Wacker and Kutoglu, Zeitschrift für Kristallographie - New Crystal Structures, 2003; COD 8100311). The relaxed volume is 7.6% larger. In the measured cell, the relaxed fractional coordinates put every atom within 0.27 Å of its measured place."], "notes_on_the_results": {"notes": ["Relaxed TlAsSe₂: space group P2_1/c, 64 atoms in the primitive cell, 29.38 Å³ per atom, 6.18 g/cm³", "Neighbours: Tl1 and Tl3 have 7 Se at 3.11 to 3.71 Å. Tl2 has 6 Se at 3.15 to 3.50 Å and 1 Tl at 3.79 Å [1 more Se at 3.88 Å]. Tl4 has 7 Se at 3.21 to 3.70 Å and 1 Tl at 3.79 Å. As1, As2 and As3 have 3 Se at 2.36 to 2.54 Å [AsSe₃ trigonal pyramid]. As4 has 4 Se at 2.41 to 2.88 Å. Se1 has 1 As at 2.38 Å and 3 Tl (1 at 3.22, 1 at 3.26 and 1 at 3.33 Å). Se2 and Se5 have 1 As at 2.36 to 2.38 Å and 4 Tl at 3.11 to 3.47 Å. Se3 has 2 As at 2.44 and 2.88 Å and 4 Tl at 3.15 to 3.58 Å. Se4, Se6, Se7 and Se8 have 2 As at 2.41 to 2.63 Å (92 to 99° apart) and 3 Tl at 3.31 to 3.71 Å. The shortest Tl–As distance is 3.55 Å.", "DFT ends in this structure from a learned potential's guess. From the starting structure it ends in a similar one, which isn't clearly lower.", "Formation energy: −0.299 eV per atom, from hcp Tl (space group P6_3/mmc), grey As (space group R-3m) and trigonal Se (space group P3_121).", "Magnetism: no moments survive from a start with parallel spins.", "Band gap (r²SCAN-L): 1.23 eV, direct, at a point near k = (0.5, 0.31, 0). Spin–orbit coupling, which is left out, may narrow this gap. In our tests on 202 insulators with thallium, pooled over methods from PBE and r²SCAN to hybrids and G₀W₀, it took 0.15 eV off the gap in the median, and up to 1.0. Here k is in the reciprocal axes of the conventional cell."]}, "run_times": {"this_calculation": ["The learned potential PET-MAD, first guess at the structure, which DFT may not use (64 atoms): 17 s on 4 vCPUs (Intel Xeon).", "VASP, r²SCAN-L single point, 2 runs (64 atoms, 6 k-points, spin-polarised, light settings): 57 to 91 min each on 16 vCPUs (AMD EPYC).", "The learned potential PET-OMat, finite-difference Hessian to precondition DFT's relaxation, 5 runs (64 atoms): 18 to 28 s each on 4 vCPUs (AMD EPYC), summing to 2.1 min.", "VASP, r²SCAN-L relaxation, 5 runs (64 atoms): from 2.9 h (12 k-points, 3 steps) to 6.4 h (6 k-points, 13 steps) on 32 vCPUs (AMD EPYC), summing to 21 h.", "VASP, r²SCAN-L single point with band energies (64 atoms, 8 k-points, bands at 88 k-points): 3.2 h on 32 vCPUs (AMD EPYC).", "Together these used 806 vCPU-hours."]}}